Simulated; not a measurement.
{"series": "CH2CH(CH)O*, on the clean faces of conductors", "what_changes": "the face", "about": "These values are gathered from the members' own records, and the series may have further members that aren't given here. A pair of members is compared in the methods that have both. The methods disagree on it if two put it in opposite orders, each by more than any stated margin, and it's otherwise too close to tell if one is within that margin. Signs are counted likewise. A percentage is null where the mean size is within the margin. Agreement between methods doesn't show that they're right.", "quantities": [{"quantity": "the energy of 3 CH4(g) + H2O(g) → CH2CH(CH)O* + 5 H2(g), in eV", "methods_and_checks": ["Plane-wave PAW DFT. rev-vdW-DF2 made the structures and vibrations, from starts that learned potentials proposed, and r²SCAN+rVV10, optB88-vdW and RPBE are single points on those structures. optB88-vdW is close kin to rev-vdW-DF2, so their agreement shows little, and RPBE has no dispersion, so it binds large fragments too weakly. A star marks what is adsorbed. Each fragment is alone in its cell on a clean face, where a film that grows is crowded and rough. Energies are electronic, with no zero-point energy unless they say so. Against 9 binding energies of H, O and small molecules on Ru, Rh and Ir, derived from measurements, the mean absolute error was 0.33 eV (29% of the mean size) in rev-vdW-DF2, 0.49 (43%) in r²SCAN+rVV10, 0.33 (29%) in optB88-vdW and 0.29 (25%) in RPBE. In rev-vdW-DF2, all of them were too strong. RPBE's error is mostly that of NH₃ and two alkanes, which it binds too weakly or not at all. In rev-vdW-DF2, 7 differences between them of over 0.2 eV (0.61 on average) were 25% off, and 100% had the right sign. So rev-vdW-DF2 missed our pass mark (0.2 eV and 25%, with differences under 50% off and 85% right in sign). Trends between faces are barely tested. No measured case had a halogen, a precursor or a large ligand, or was on Mo or a compound."], "members": [{"member": "Ir(100)", "rev-vdW-DF2": 2.36, "r²SCAN+rVV10": 2.47, "optB88-vdW": 2.37, "RPBE": 3.98}, {"member": "Ir(111)", "rev-vdW-DF2": 3.43, "r²SCAN+rVV10": 3.62, "optB88-vdW": 3.4, "RPBE": 4.94}, {"member": "Ir(211)", "rev-vdW-DF2": 2.4, "r²SCAN+rVV10": 2.43, "optB88-vdW": 2.47, "RPBE": 4.25}, {"member": "Mo(111)", "rev-vdW-DF2": 1.89, "r²SCAN+rVV10": 2.02, "optB88-vdW": 1.89, "RPBE": 3.5}, {"member": "Mo(321)", "rev-vdW-DF2": 1.4, "r²SCAN+rVV10": 1.56, "optB88-vdW": 1.43, "RPBE": 3.21}, {"member": "Pt(111)", "note": "In DFT 1 of its 5 starts didn't stay whole, and the lowest of those became cyclo[CH(CH2)CHO]*, so this minimum may be a high and short-lived one, whose energy is no guide to how strongly the face binds it.", "rev-vdW-DF2": 4.01, "r²SCAN+rVV10": 4.14, "optB88-vdW": 4.0, "RPBE": 5.58}, {"member": "Rh(100)", "rev-vdW-DF2": 3.0, "r²SCAN+rVV10": 3.14, "optB88-vdW": 2.98, "RPBE": 4.63}, {"member": "Rh(211)", "rev-vdW-DF2": 2.91, "r²SCAN+rVV10": 3.0, "optB88-vdW": 2.92, "RPBE": 4.76}], "agreement": {"margin": 0.05, "all methods but RPBE": {"on_each_member's_sign": {"agree": 8, "disagree": 0}, "on_each_pair's_order": {"agree": 27, "disagree": 0, "too_close_to_tell": 1}}, "all methods": {"on_each_member's_sign": {"agree": 8, "disagree": 0}, "on_each_pair's_order": {"agree": 26, "disagree": 1, "too_close_to_tell": 1}}, "r²SCAN+rVV10 against rev-vdW-DF2": {"on_each_member's_sign": {"agree": 8, "disagree": 0}, "on_each_pair's_order": {"agree": 27, "disagree": 0, "too_close_to_tell": 1}, "mean_difference": 0.123, "mean_absolute_difference_as_percent_of_the_mean_size": 4.6, "mean_absolute_difference_in_changes_between_members_as_percent_of_their_mean_size": 5.5}, "optB88-vdW against rev-vdW-DF2": {"on_each_member's_sign": {"agree": 8, "disagree": 0}, "on_each_pair's_order": {"agree": 27, "disagree": 0, "too_close_to_tell": 1}, "mean_difference": 0.0075, "mean_absolute_difference_as_percent_of_the_mean_size": 0.8, "mean_absolute_difference_in_changes_between_members_as_percent_of_their_mean_size": 3.6}, "RPBE against rev-vdW-DF2": {"on_each_member's_sign": {"agree": 8, "disagree": 0}, "on_each_pair's_order": {"agree": 26, "disagree": 1, "too_close_to_tell": 1}, "mean_difference": 1.68, "mean_absolute_difference_as_percent_of_the_mean_size": 62.9, "mean_absolute_difference_in_changes_between_members_as_percent_of_their_mean_size": 15.5}}}]}